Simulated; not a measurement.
{"formula": "La3Ni3Bi4", "space_group": "I-43d", "property": "band gap", "method": {"name": "HSE06, without phonons or spin–orbit coupling", "program": "dft", "known_error": "In our tests HSE06 closed several narrow gaps, of up to 0.3 eV, and an optical one of 0.75 eV. A zero can also be false where the real crystal has a lower symmetry."}, "structure": {"cell": {"a": 9.957}, "sites": [["La", "12a", 0.375, 0, 0.25], ["Ni", "12b", 0.875, 0, 0.25], ["Bi", "16c", 0.0752, 0.0752, 0.0752]], "relaxed_in": "r²SCAN", "starting_structure": "a calculated one from the Materials Project"}, "values": {"band_gap_eV": 0.0, "band_gap_with_spin_orbit_eV": null}, "ground_state": {"method": "r²SCAN", "program": "dft", "energy_above_hull_meV_per_atom": 83, "band_gap_eV": 0.0, "band_gap_with_spin_orbit_eV": 0.0, "magnetic_order": "none"}, "notes_on_the_results": {"notes": ["HSE06 with spin–orbit coupling wasn't run, since so plain a metal would have no gap with it either."]}, "run_times": {"this_property": ["HSE06 single point with band energies (20 atoms, 32 k-points, bands at 5 k-points): 4.6 min on 16 vCPUs (AMD EPYC)."]}}